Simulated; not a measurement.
{"formula": "Zr5RhSb3", "space_group": "P6_3/mcm", "property": "optical response and colour of a metal", "method": {"name": "r²SCAN", "program": "dft", "known_error": "In our tests on 21 metals, its reflectance near 633 nm missed the measured one by 4 percentage points in the median, but by 19 to 28 in copper, TiN and AuAl₂, and in an earlier test by 38 in VN."}, "notes": ["The spectrum is that of independent particles, without local fields or spin–orbit coupling. The free electrons' damping isn't calculated, but taken as 0.1 eV. The transitions between bands are smeared by 0.1 eV, and their lifetimes, which would smooth peaks and dips, are left out.", "A reflectance is a flat surface's at normal incidence, and the colour is that of its mirror reflection in daylight. They and ε are means over polarisations. The film is free-standing and has that mean ε, and the sunlight is AM1.5G. The sphere is far smaller than the wavelength, and a value for a range is a mean over photon energy.", "The lowest plasmon is taken as the first energy at which ε₁ rises through zero with an ε₂ under 2, or under 5 if that zero is sharp. The strongest peak of energy loss can lie far higher. Over 8 eV ε₁ often grazes zero, so the plasmon can be many eV wide, and another zero could have counted. Its energy hasn't been tested against measurement."], "structure": {"cell": {"a": 8.686, "c": 5.833}, "sites": [["Zr", "4d", "1/3", "2/3", 0], ["Zr", "6g", 0.2611, 0, 0.25], ["Rh", "2b", 0, 0, 0], ["Sb", "6g", 0.6107, 0, 0.25]], "relaxed_in": "r²SCAN", "starting_structure": "a guess, made by putting other elements into another crystal's structure, and relaxing or resizing it with learned potentials"}, "values": {"unscreened_plasma_energy_of_free_electrons_eV": 2.78, "least_unscreened_plasma_energy_over_polarisations_eV": 2.25, "polarisation_of_plasmon_and_onset": "along c", "lowest_plasmon_eV": 16.7, "interband_onset_eV": null, "reflectance_percent": {"450 nm": 45, "550 nm": 51, "633 nm": 53, "650 nm": 52}, "permittivity_at_633_nm": {"ε1": 3.3, "ε2": 22}, "interband_ε2": {"0.5 eV": 54, "0.75 eV": 39, "1 eV": 31, "1.25 eV": 28, "1.5 eV": 27, "2 eV": 22, "3 eV": 16, "5 eV": 12}, "colour_CIELAB": {"L*": 77, "a*": 0, "b*": 6, "C*": 6}, "sunlight_absorbed_by_an_opaque_piece_percent": 45, "daylight_through_a_10_nm_film_percent": 24, "width_of_hyperbolic_range_eV": 0.0, "absorption_of_a_small_sphere_in_water_um2_per_um3": {"400 to 700 nm": 13, "700 to 1350 nm": 5.0}, "mean_interband_ε2_from_800_to_2500_nm": 34}, "ground_state": {"method": "r²SCAN", "program": "dft", "energy_above_hull_meV_per_atom": 47, "magnetic_order": "none"}, "notes_on_the_results": {"notes": ["The free electrons' plasma energy is 2.78 eV (2.2 across c and 3.6 along c). The plasmon is given for light polarised along c, where the crystal conducts best. That polarisation's ε₁ first rises through zero at 0.91 eV, but with an ε₂ of 29 that is too damped to count as a plasmon. The lowest zero that is sharp, or has little loss, is the plasmon at 16.70 eV.", "For light polarised along c, the ε₂ of the transitions between bands is already over 1 at 0.3 eV, the lowest energy that is looked at, so no onset is given. A clear window, in which it stays under 1 just above the plasmon, is looked for only where the plasmon lies under 5 eV.", "At 633 nm, depending on the polarisation, it reflects 51% across c and 57% along c, a contrast of 6 points.", "The absorption of a small sphere of it in water has no strong, clear peak between 0.5 and 5 eV, but rises to 42 μm² per μm³ by 5 eV. The sphere's plasmon needs ε₁ near −3.5 and a small ε₂.", "From 2.03 eV to 2.66 eV, ε₁ is negative for one polarisation and positive for another, and that is the widest of several such stretches. But to count as hyperbolic it has to be larger in size than ε₂ in both, and no such range is 0.05 eV wide. Within that stretch it comes nearest at 2.38 eV, where ε is 2.4 + 15i across c and −3.0 + 19i along c."]}, "run_times": {"this_property": ["r²SCAN single point with independent-particle optics (18 atoms, 200 k-points, 293 bands, k·p interpolation between the k-points): 4.8 min on 4 vCPUs (Intel Xeon)."]}}